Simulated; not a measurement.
{"formula": "Nb2MoTe2Se4", "space_group": "R3m", "property": "band gap", "method": {"name": "HSE06, without phonons or spin–orbit coupling", "program": "dft", "known_error": "In our tests HSE06 left no gap in two magnets that are measured to have one of about 1 eV or more."}, "notes": ["The calculation keeps the crystal's symmetry, so it could miss a gap that needs orbitals or charges to order, or atoms to pair.", "Spin–orbit coupling, which is left out, can open a gap in a partly filled 4d or 5d shell.", "An atomic sphere holds only a third to three quarters of a 4d or 5d ion's spin.", "The remaining notes are on the crystal's structure and ground state.", "r²SCAN+rVV10 can give a metal moments that are too large, or that the real one lacks, and can choose the wrong order."], "caution": "The crystal's structure or ground state is in some doubt; see the notes after the results.", "structure": {"cell": {"a": 3.495, "c": 59.99}, "sites": [["Nb", "3a", 0, 0, 0], ["Nb", "3a", 0, 0, 0.4414], ["Mo", "3a", 0, 0, 0.2202], ["Te", "3a", 0, 0, 0.8567], ["Te", "3a", 0, 0, 0.9171], ["Se", "3a", 0, 0, 0.0804], ["Se", "3a", 0, 0, 0.1357], ["Se", "3a", 0, 0, 0.3056], ["Se", "3a", 0, 0, 0.361]], "relaxed_in": "r²SCAN+rVV10", "starting_structure": "a calculated one from the Alexandria database"}, "values": {"band_gap_eV": 0.0, "sizes_of_the_largest_moments_within_atomic_spheres_μB": {"Nb": 0.61}}, "ground_state": {"method": "r²SCAN+rVV10", "program": "dft", "energy_above_hull_meV_per_atom": 7, "band_gap_eV": 0.0, "band_gap_with_spin_orbit_eV": 0.0, "magnetic_order": "ferromagnetic", "kind_of_order_is_decided_in_this_method": false}, "notes_on_the_results": {"notes": ["It isn't counted as a half-metal in HSE06: the majority spin has a gap of 0.88 eV, but the Fermi level lies at or beyond its lower edge.", "The remaining notes are on the crystal's structure and ground state.", "The crystal's relaxation began in space group P3m1 with 9 atoms in the primitive cell, and didn't keep that symmetry.", "The magnetic order is undecided, since the lowest states are too close to rank with confidence."]}, "run_times": {"this_property": ["HSE06 single point with band energies, 2 runs (9 atoms, 100 k-points, bands at 7 k-points, spin-polarised): 3.0 to 3.2 min each on 16 vCPUs (AMD EPYC).", "PBEsol+U single point, 6 runs (9 atoms, 25 k-points, spin-polarised): 11 to 18 s each on 4 vCPUs (AMD EPYC), summing to 95 s.", "PBEsol+U search for the lowest filling of the orbitals (9 atoms, 25 k-points, spin-polarised, light settings): 3.9 min on 4 vCPUs (AMD EPYC).", "Together these used 2.0 vCPU-hours."]}}